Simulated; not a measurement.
{"formula": "Tl4YNp3Se8", "space_group": "R-3m", "property": "relaxed structure and formation energy", "method": {"name": "r²SCAN+rVV10", "program": "dft", "known_error": "On compounds of Pa to Cm in our tests, with or without rVV10, it missed over 50 measured formation enthalpies by 0.07 to 0.08 eV per atom and 147 volumes by 2.2% on average."}, "notes": ["A learned potential took the relaxation's first steps, and DFT finished it. No distortion of lower symmetry was looked for, except any that an order of spins or orbitals brings, so the crystal may be unstable against one.", "The values with spin–orbit coupling rest on a further run, with no atom moved and the spins started along c. All the others leave it out. With Pa to Cm we haven't tested the coupling's effect on the formation energy against measurement, and it can differ much between functionals and between programs.", "The hull is built from a list of measured and predicted phases of these elements, in the same method. Most of those were relaxed by a learned potential and then loosely by DFT, which in a few left the potential's cell as it was.", "In our tests the cohesive energies of 22 transition metals missed by 0.4 eV per atom on average, and a compound carries its elements' errors in proportion.", "In our tests the cohesive energies of Th to Cm missed by up to 1 eV per atom.", "Without spin–orbit coupling, which lowers free atoms of Tl, Pb, Bi and Po, the cohesive energy is too high.", "A label such as Tl1 counts that element's sites, in the structure's order.", "The formation energy is relative to hcp Tl, hcp Y (ferromagnetic in r²SCAN+rVV10, unlike the real metal; the moments lower that metal by about 40 meV per Y atom), α-Np and trigonal Se.", "Our list of phases has no other structure of this formula, so none was compared.", "A partly filled 5f shell has several states in r²SCAN, and a calculation can end in one that is up to 0.1 eV per atom above the lowest, with another gap and another ranking of the magnetic orders.", "The moments on neptunium are the spins alone, without the orbital moment, which opposes the spin and is usually as large or larger. The real moments on neptunium, and their order, may be quite different, or they may vanish.", "Neptunium has no stable isotope, so this crystal is radioactive.", "With spin–orbit coupling a gap in r²SCAN+rVV10 is usually too narrow, so it needn't be nearer the real one than the gap without.", "r²SCAN+rVV10 can choose the wrong magnetic order, or give one to a crystal that really has none."], "caution": "Some of these results are doubtful; see the notes after them.", "values": {"formation_energy_eV_per_atom": -1.427, "energy_above_hull_meV_per_atom": 1, "cohesive_energy_eV_per_atom": 4.56, "band_gap_eV": 0.94, "density_g_per_cm3": 7.86, "volume_Å3_per_atom": 29.72, "magnetic_order": "ferromagnetic", "kind_of_order_is_decided_in_this_method": false, "net_moment_μB_per_formula_unit": 12.0, "formation_energy_with_spin_orbit_eV_per_atom": -1.352, "band_gap_with_spin_orbit_eV": 0.73, "dimensions_of_bonding": 3, "is_polar": false, "nearest_neighbours_Å": {"Y–Se": 2.88, "Np–Se": 2.93, "Tl–Se": 3.29}, "neighbours": {"Tl1": "6 Se at 3.34 Å [TlSe₆ octahedron, angles 80 to 100°]", "Tl2": "6 Se (4 at 3.29 and 2 at 3.30 Å) [TlSe₆ octahedron, angles 78 to 102°]", "Y": "6 Se at 2.88 Å [YSe₆ octahedron]", "Np": "6 Se (2 at 2.93 and 4 at 2.94 Å) [NpSe₆ octahedron, angles 86 to 94°]", "Se1": "3 Np at 2.93 Å and 3 Tl at 3.30 Å", "Se2": "1 Y at 2.88 Å, 2 Np at 2.94 Å and 3 Tl (2 at 3.29 and 1 at 3.34 Å)"}, "lowest_mixture_of_other_formulas": [{"formula": "TlNpSe2", "space_group": "R-3m", "share_of_atoms": 0.75, "formation_energy_eV_per_atom": -1.367, "structure_is_from": "OQMD"}, {"formula": "TlYSe2", "space_group": "R-3m", "share_of_atoms": 0.25, "formation_energy_eV_per_atom": -1.608, "structure_is_from": "the Materials Project"}], "energy_above_that_mixture_meV_per_atom": 1}, "structure": {"cell": {"a": 8.477, "c": 22.921}, "sites": [["Tl", "3a", 0, 0, 0], ["Tl", "9e", 0.5, 0, 0], ["Y", "3b", 0, 0, 0.5], ["Np", "9d", 0.5, 0, 0.5], ["Se", "6c", 0, 0, 0.2368], ["Se", "18h", 0.1636, 0.8364, 0.5695]], "relaxed_in": "r²SCAN+rVV10", "before_relaxation": {"source": "a calculated one from the Alexandria database", "space_group": "R-3m", "cell": {"a": 8.439, "c": 23.266}, "sites": [["Tl", "3a", 0, 0, 0], ["Tl", "9e", 0.5, 0, 0], ["Y", "3b", 0, 0, 0.5], ["Np", "9d", 0.5, 0, 0.5], ["Se", "6c", 0, 0, 0.234], ["Se", "18h", 0.1658, 0.8342, 0.5681]]}}, "notes_on_the_results": {"notes": ["Another state ties with parallel spins, which are shown by convention.", "Through its 6 Se, Tl1 shares edges with 6 Tl and 6 Np, and corners with 6 Y. Through its 6 Se, Tl2 shares edges with 6 Tl, 2 Y and 4 Np, and corners with 6 Np. Through its 6 Se, Y shares edges with 6 Tl and 6 Np, and corners with 6 Tl. Through its 6 Se, Np shares edges with 6 Tl, 2 Y and 4 Np, and corners with 6 Tl.", "The magnetic order is undecided, since the lowest states are too close to rank with confidence.", "Whether the band gap is direct is left open, since the calculated cell is nearly 4 copies of a smaller one, whose bands it folds together. r²SCAN puts the filled 5f levels of neptunium too high and the empty ones too low, so the real gap may be much wider than r²SCAN's.", "Spin–orbit coupling changes the gap by at most a third, and on average narrows the direct gaps by under a third of the least one, so the bands are taken not to be inverted by it.", "A run with spin–orbit coupling can settle in several states, so it was started both afresh and from the saved density of a run without the coupling. The start from the density gives the values with the coupling, since it ended 12 meV per Np atom below the fresh start, which had a gap of 0.62 eV. The run without the coupling on the same k-mesh was started from the saved density too, since a fresh one doesn't reliably find the ground state. These starts can't rule out a still lower state. Each run that read the density was on the DFT code, and its time includes a repeat of the run that saved it."]}, "run_times": {"relaxation_and_ground_state": ["The learned potential PET-OMat, first guess at the structure, which DFT may not use (16 atoms): 11 s on 4 vCPUs (AMD EPYC).", "r²SCAN+rVV10 single point, 3 runs (16 atoms, spin-polarised): from 49 s (32 k-points, light settings) to 3.2 min (25 k-points) on 4 vCPUs (AMD EPYC), summing to 5.4 min.", "r²SCAN+rVV10 single point, 8 runs (spin-polarised): from 22 s (16 atoms, 4×4×4 k-mesh, light settings) to 13 min (16 atoms, 108 k-points) on 16 vCPUs (AMD EPYC), summing to 23 min.", "r²SCAN+rVV10 relaxation, 6 runs (spin-polarised): from 1.7 min (16 atoms, 108 k-points, 2 steps) to 17 min (64 atoms, 16 k-points, 4 steps) on 16 vCPUs (AMD EPYC), summing to 39 min.", "r²SCAN+rVV10 relaxation, 2 runs (16 atoms, spin-polarised, 4 steps): 9.4 min (100 k-points) and 9.7 min (108 k-points) on 32 vCPUs (AMD EPYC).", "r²SCAN+rVV10 relaxation, with its SCF unconverged (16 atoms, 100 k-points, spin-polarised): 2.5 min on 16 vCPUs (AMD EPYC).", "r²SCAN+rVV10 single point with band energies, 4 runs (16 atoms, spin-polarised): from 90 s (3×3×3 k-mesh, bands at 15 k-points) to 4.5 min (100 k-points, bands at 51 k-points) on 16 vCPUs, summing to 13 min.", "r²SCAN+rVV10 single point with band energies (16 atoms, 3×3×3 k-mesh, bands at 15 k-points, spin-polarised): 12 min on 4 vCPUs (Intel Xeon).", "r²SCAN+rVV10+SOC single point with band energies, 2 runs (16 atoms, 3×3×3 k-mesh): 9.4 min (bands at 15 k-points) and 12 min (with a search for the band edges over many further k-points) on 16 vCPUs (AMD EPYC).", "r²SCAN+rVV10+SOC single point with band energies, 2 runs (16 atoms, 3×3×3 k-mesh): 34 min (bands at 15 k-points) and 73 min (with a search for the band edges over many further k-points) on 4 vCPUs (Intel Xeon).", "Together these used 45 vCPU-hours."]}}